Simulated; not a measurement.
{"formula": "MoMnFe2", "space_group": "F-43m", "property": "magnetic ground state among collinear orders", "method": {"name": "r²SCAN", "program": "dft", "known_error": "On metals of V to Ni other than oxides and halides in our tests, it told rightly whether a magnet has a net moment or is an antiferromagnet in 82 of 96, made strong magnets' net moments 14% too large on average, and gave moments to 13 of 22 that have no magnetic order. Its competing phases and elements may have used any of our builds. Put on one zero, their energies agreed within 0.13 meV per atom in nine of ten, but about one magnetic run in fifty ended in another state."}, "notes": ["The moments are spins alone, and a site's is that within a sphere whose radius is about 0.4 of its atom's shortest bond.", "A label such as Fe1 counts that element's sites, in the structure's order.", "The polarisation is averaged over about 0.1 eV.", "Moments that are too large can reverse the polarisation's sign, as they do in iron.", "r²SCAN puts the magnetic metals Cr, Fe and Co too low in energy beside many of their compounds, so one that has been made can seem unstable, most of all where that element is among its competing phases.", "In our tests r²SCAN made most magnetic metals' net moments too large, a few by over half. A weak moment can be several times too large, and even a large one may not be real."], "caution": "Some of these results are doubtful; see the notes after them.", "structure": {"cell": {"a": 5.859}, "sites": [["Mo", "4a", 0, 0, 0], ["Mn", "4c", 0.25, 0.25, 0.25], ["Fe", "4b", 0.5, 0.5, 0.5], ["Fe", "4d", 0.75, 0.75, 0.75]], "relaxed_in": "r²SCAN", "starting_structure": "a calculated one from the Open Quantum Materials Database"}, "values": {"magnetic_order": "ferrimagnetic", "kind_of_order_is_decided_in_this_method": true, "net_moment_μB_per_formula_unit": 5.93, "magnetisation_T": 1.37, "site_moments_μB": {"Mo": -0.76, "Mn": 2.27, "Fe1": 2.67, "Fe2": 2.28}, "spin_polarisation_at_fermi_level_percent": 43, "list_of_orders": [{"order": "parallel spins on Mn, Fe1 and Fe2 with Mo opposed", "energy_meV_per_magnetic_atom": 0}, {"order": "spins opposed in 1/4 of the Fe1–Mn pairs at 2.54 Å, 1/4 of the Fe1–Fe2 pairs at 2.54 Å and 1/3 of the Fe2–Mn pairs at 2.93 Å", "energy_meV_per_magnetic_atom": 80}, {"order": "spins opposed in 1/4 of the Fe1–Mn pairs at 2.54 Å, 1/4 of the Fe1–Fe2 pairs at 2.54 Å and half of the Fe2–Mn pairs at 2.93 Å", "energy_meV_per_magnetic_atom": 110}]}, "ground_state": {"method": "r²SCAN", "program": "dft", "energy_above_hull_meV_per_atom": 156}, "notes_on_the_results": {"notes": ["By their coarse meshes of k-points, the list's energies can be several meV off.", "This is the lowest state found from 18 collinear starts. The list's distances and energies, per Mn or Fe atom, are from rougher runs with fewer k-points, on the structure relaxed from parallel spins. With the two compared states relaxed and with the full k-points, the best other state of short period whose large spins aren't parallel (spins opposed in 1/4 of the Fe1–Mn pairs at 2.54 Å, 1/4 of Fe1–Fe2 at 2.54 Å and half of Fe2–Mn at 2.93 Å) lies 98 meV per Mn or Fe atom higher. An order that turns over less often, as with two layers up and two down, or unevenly, as with one spin in four, lies closer to parallel spins, at +68 meV per Mn or Fe atom with the full k-points, but isn't counted as the best other state. The list leaves out further states, from +165 up."]}}